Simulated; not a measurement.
{"formula": "KLuBeSe3", "space_group": "Cmcm", "property": "spin–orbit splittings at the band edges", "method": {"name": "r²SCAN with spin–orbit coupling", "program": "dft", "known_error": "In our tests on 11 semiconductors with no atom heavier than tellurium, r²SCAN's split-off energies were typically 5% under the measured ones (in Carrier and Wei, arXiv:cond-mat/0403409), while its gaps are usually too narrow, and its spin splittings have had only one test against measurement (Sakano et al., arXiv:1205.3005)."}, "notes": ["The bands, and so the gap, were made self-consistent with spin–orbit coupling, with no atom moved.", "The crystal has an inversion, which with time reversal keeps every level twofold, so no band's spins are split.", "Coordinates of k are in the reciprocal axes of the conventional cell.", "The remaining notes are on the crystal's structure and ground state.", "The gap in r²SCAN+rVV10 is typically 20 to 30% too narrow, by our tests."], "values": {"r²SCAN_gap_without_the_coupling_eV": 2.49, "r²SCAN_gap_with_the_coupling_eV": 2.41, "valence_top_at": "Γ", "conduction_bottom_at": "zone-boundary point k = (0, 1, 0)", "valence_spin_splitting_meV": 0, "valence_spin_splitting_coefficient_α_eV_Å": 0, "conduction_spin_splitting_meV": 0, "conduction_spin_splitting_coefficient_α_eV_Å": 0}, "structure": {"cell": {"a": 3.933, "b": 14.36, "c": 10.554}, "sites": [["K", "4c", 0, 0.2582, 0.25], ["Lu", "4a", 0, 0, 0], ["Be", "4c", 0, 0.5403, 0.25], ["Se", "4c", 0, 0.9423, 0.25], ["Se", "8f", 0, 0.375, 0.5736]], "relaxed_in": "r²SCAN+rVV10", "starting_structure": "a calculated one from the Open Quantum Materials Database"}, "ground_state": {"method": "r²SCAN+rVV10", "program": "dft", "energy_above_hull_meV_per_atom": 39, "magnetic_order": "none"}, "notes_on_the_results": {"notes": ["Without the coupling, neither edge is a threefold level that lies clear of the other bands, so no split-off energy is given."]}, "run_times": {"this_property": ["r²SCAN single point, 2 runs (12 atoms): 15 s (48 k-points) and 35 s (144 k-points) on 4 vCPUs (Intel Xeon).", "r²SCAN single point with band energies (12 atoms, 48 k-points, bands at 66 k-points): 14 s on 16 vCPUs (Intel Xeon).", "r²SCAN single point with band energies, 2 runs (12 atoms, 48 k-points): 16 s (bands at 7 k-points) and 27 s (bands at 23 k-points) on 4 vCPUs (Intel Xeon).", "r²SCAN+SOC single point with band energies (12 atoms, 48 k-points, with a search for the band edges over many further k-points): 29 s on 16 vCPUs (Intel Xeon).", "Together these used 18 vCPU-minutes."]}}